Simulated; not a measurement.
{"formula": "BaAcMnO4", "space_group": "I4mm", "property": "magnetocrystalline anisotropy and orbital moments", "method": {"name": "r²SCAN with spin–orbit coupling, by second variation with a local stand-in for r²SCAN's exchange–correlation kernel in the spins' response", "program": "dft", "known_error": "On 20 ferromagnetic metals in our tests, given their measured structures and orders, it had the measured easy direction for 15 and the anisotropy constant within a factor of two for 10, but another order can reverse its sign."}, "notes": ["These values belong to the calculated collinear order, which may well not be the real one, and another order would have others.", "The finest k-mesh has 4,096 points, with 68 empty bands and a smearing of 0.1 eV.", "An element's sites are numbered as they come in the structure.", "The remaining notes are on the crystal's structure and ground state.", "r²SCAN+U can choose the wrong magnetic order, or give one to a crystal that really has none."], "caution": "The crystal's structure or ground state is in some doubt; see the notes after the results.", "structure": {"cell": {"a": 3.981, "c": 13.192}, "sites": [["Ba", "2a", 0, 0, 0], ["Mn", "2a", 0, 0, 0.3595], ["Ac", "2a", 0, 0, 0.7175], ["O", "2a", 0, 0, 0.1985], ["O", "2a", 0, 0, 0.5256], ["O", "4b", 0, 0.5, 0.3499]], "relaxed_in": "r²SCAN+U (U = 1.7 eV on Mn)", "starting_structure": "a calculated one from the Alexandria database"}, "values": {"anisotropy_constant_MJ_per_m3": null}, "ground_state": {"method": "r²SCAN+U", "program": "dft", "energy_above_hull_meV_per_atom": 12, "magnetic_order": "ferromagnetic", "kind_of_order_is_decided_in_this_method": false}, "notes_on_the_results": {"notes": ["None of the figures below is given as a value, since it is an oxide or a halide that comes out as a metal, which is often false and then spoils the anisotropy.", "Spin–orbit coupling is added to the collinear state by second variation. In r²SCAN the spin moments within atomic spheres are Mn 3.42, O3 0.03 μB. This calculation leaves out the U, so its moments and gap differ from the ground state's. The net spin moment gives μ₀M = 0.45 T.", "The easy axis comes out as c. Spins at right angles to it, along a, cost 0.074 meV per magnetic atom more, so K = 0.113 MJ/m³, to within about 0.005 from the k-points and their smearing.", "Orbital moments within atomic spheres, in second variation, with the spins along c and then along a, and positive where parallel to the atom's spin: Mn −0.012 and −0.011 μB.", "The remaining notes are on the crystal's structure and ground state.", "The magnetic order is undecided, since the lowest states are too close to rank with confidence.", "The Mn ions lie on a symmetry axis and, by a rough count from the net moment, may have their d level partly filled, and no run started from a Jahn–Teller distortion that alternates from ion to ion. So r²SCAN+U could have missed a gap that needs such a distortion, or an order of the orbitals or charges.", "The crystal comes out as a metal with its U, which suits insulators: a U favours moments, and an order of charges or orbitals that would open a gap can be missed."]}, "run_times": {"this_property": ["r²SCAN single point with force-theorem magnetic anisotropy (7 atoms, 512 k-points, spin-polarised): 67 s on 4 vCPUs (AMD EPYC).", "r²SCAN single point with force-theorem magnetic anisotropy (7 atoms, 512 k-points, 4,096-point k-mesh for the non-self-consistent bands, spin-polarised): 2.3 min on 16 vCPUs (Intel Xeon).", "pymatgen, Ewald sums of magnetic dipoles: 1 s on 4 vCPUs (AMD EPYC).", "Together these used 42 vCPU-minutes."]}}